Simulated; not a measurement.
{"formula": "MnGa2TeSe3", "space_group": "P1", "property": "band gap", "method": {"name": "HSE06, without phonons or spin–orbit coupling, but for the values that name the coupling", "program": "dft", "known_error": "In our tests on eight chalcogenides of divalent manganese, HSE06 missed the measured gap by 0.3 eV on average, and was about 1 eV too narrow in the one oxide."}, "notes": ["Whether the gap is direct is judged in the zone of the magnetic cell, which is twice as large as the crystal's primitive cell and folds its bands.", "That is with the moments along c, and is only an estimate, since a magnet's band edges may be other states in the two methods.", "The remaining notes are on the crystal's structure and ground state.", "r²SCAN+rVV10 can choose the wrong magnetic order, or give one to a crystal that really has none."], "structure": {"cell": {"a": 5.723, "b": 5.824, "c": 6.787, "alpha": 113.96, "beta": 114.34, "gamma": 90.85}, "sites": [["Mn", "1a", 0, 0, 0], ["Ga", "1a", 0.5281, 0.4875, 0.012], ["Ga", "1a", 0.7842, 0.2587, 0.5209], ["Te", "1a", 0.3974, 0.8602, 0.2925], ["Se", "1a", 0.156, 0.1219, 0.7491], ["Se", "1a", 0.626, 0.6048, 0.7459], ["Se", "1a", 0.9085, 0.3944, 0.2776]], "relaxed_in": "r²SCAN+rVV10", "starting_structure": "a calculated one from the Open Quantum Materials Database"}, "values": {"band_gap_eV": 2.49, "gap_type": "direct", "least_direct_gap_eV": 2.49, "band_gap_with_spin_orbit_eV": 2.43}, "ground_state": {"method": "r²SCAN+rVV10", "program": "dft", "energy_above_hull_meV_per_atom": 15, "band_gap_eV": 1.82, "band_gap_with_spin_orbit_eV": 1.75, "magnetic_order": "antiferromagnetic"}, "notes_on_the_results": {"notes": ["The gap with spin–orbit coupling is HSE06's, less the 0.06 eV that the coupling takes from the gap in r²SCAN+rVV10 on this structure."]}, "run_times": {"this_property": ["HSE06 single point with band energies (14 atoms, 24 k-points, bands at 6 k-points, spin-polarised): 2.7 min on 16 vCPUs (AMD EPYC)."]}}